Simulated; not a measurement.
{"formula": "LiAg2IBr6", "space_group": "P1", "property": "orbital make-up of the electronic states", "method": {"name": "r²SCAN+rVV10, with Löwdin's projections of the states", "program": "our DFT code", "known_error": "In our tests on 61 crystals, our DFT code and VASP agreed within 0.05 eV on a centre and 1 point on a share nine times in ten, but another choice of orbitals often changes a share by 10 to 60% of itself, and typically moves a centre by 0.1 eV, or by 0.3 for an early metal's d and 0.7 for a metal's p."}, "notes": ["Our DFT code projects the states on free atoms' orbitals, made orthogonal by Löwdin's method, and our own script averages over energy, so counts and shares are approximate.", "A shell's centre is the mean energy of the middle 80% of its filled states, over all its element's atoms, and its marks are the means around their 10% and 90% points. Its count includes its share of the bonds, so a formally empty shell has one too.", "Energies are from the valence-band top, and states are counted down to −12 eV, or −17 for I 5p and Br 4p. A shell may have gaps between its marks, so its centre is a mean and needn't be a level. Weight in a distant band can pull a mark far out, and the centre too.", "The shares of the highest filled and the lowest empty state are means over any states that are degenerate with them. Those within 0.3 eV can differ, since a flatter band nearby can outweigh that state.", "The rest of the states lies in shells that aren't named, such as most elements' outer s, or in no orbital, as between the atoms. Most metals' empty p shells aren't projected on, so their neighbours' counts and shares take in part of that weight.", "These states are calculated without spin–orbit coupling, which would split Br 4p and I 5p."], "caution": "The crystal's structure or ground state is in some doubt; see the notes after the results.", "values": {"filled_shells": {"Ag 4d": {"electrons_per_atom": 9.9, "centre_eV": -2.54, "lower_mark_eV": -3.8, "upper_mark_eV": -0.9}, "I 5p": {"electrons_per_atom": 4.3, "centre_eV": -4.14, "lower_mark_eV": null, "upper_mark_eV": -1.1}, "Br 4p": {"electrons_per_atom": 5.4, "centre_eV": -2.44, "lower_mark_eV": -4.6, "upper_mark_eV": -0.8}}, "shares_within_0.3_eV_of_the_valence_band_top_percent": {"Br 4p": 63, "Ag 4d": 31, "I 5p": 3, "the rest": 2}, "shares_within_0.3_eV_of_the_conduction_band_bottom_percent": {"Br 4p": 52, "I 5p": 39, "Ag 4d": 4, "the rest": 6}, "shares_of_the_highest_filled_state_percent": {"Br 4p": 65, "Ag 4d": 33, "the rest": 2}, "shares_of_the_lowest_empty_state_percent": {"Br 4p": 50, "I 5p": 41, "Ag 4d": 3, "the rest": 7}}, "structure": {"cell": {"a": 7.582, "b": 7.162, "c": 6.578, "alpha": 93.26, "beta": 65.14, "gamma": 66.78}, "sites": [["Li", "1a", 0, 0, 0], ["Ag", "1a", 0.4192, 0.3843, 0.8397], ["Ag", "1a", 0.4053, 0.9368, 0.3038], ["I", "1a", 0.9909, 0.507, 0.5078], ["Br", "1a", 0.1859, 0.2301, 0.745], ["Br", "1a", 0.1911, 0.7218, 0.5732], ["Br", "1a", 0.3772, 0.7672, -0.0454], ["Br", "1a", 0.6077, 0.1512, 0.0647], ["Br", "1a", 0.8026, 0.7606, 0.2958], ["Br", "1a", 0.8329, 0.2433, 0.4406]], "relaxed_in": "r²SCAN+rVV10", "starting_structure": "a calculated one from the Alexandria database"}, "ground_state": {"method": "r²SCAN+rVV10", "program": "our DFT code", "energy_above_hull_meV_per_atom": 66, "magnetic_order": "none"}, "notes_on_the_results": {"notes": ["Part of I 5p lies far down, among the s bands, which pull its lower mark down to −7.3 eV, so that isn't given as a value.", "The remaining notes are on the crystal's structure and ground state.", "The crystal's relaxation moved far from the starting structure.", "At its size, the gap in r²SCAN+rVV10 is typically 20 to 40% too narrow, by our tests, and can be under half the real one."]}, "run_times": {"this_property": ["Our DFT code, r²SCAN+rVV10 single point with density of states (10 atoms, 5×5×5 k-mesh, 810-point k-mesh for the density of states): 2.9 min on 16 vCPUs (Intel Xeon)."]}}